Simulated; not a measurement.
{"formula": "Th2RuSe", "space_group": "R-3m", "property": "orbital make-up of the electronic states", "method": {"name": "r²SCAN+rVV10, with Löwdin's projections of the states", "program": "our DFT code", "known_error": "In our tests on 61 crystals, our DFT code and VASP agreed within 0.05 eV on a centre and 1 point on a share nine times in ten, but another choice of orbitals often changes a share by 10 to 60% of itself, and typically moves a centre by 0.1 eV, or by 0.3 for an early metal's d and 0.7 for a metal's p."}, "notes": ["Our DFT code projects the states on free atoms' orbitals, made orthogonal by Löwdin's method, and our own script averages over energy, so counts and shares are approximate.", "A shell's centre is the mean energy of the middle 80% of its filled states, over all its element's atoms, and its marks are the means around their 10% and 90% points. Its count includes its share of the bonds, so a formally empty shell has one too.", "Energies are from the Fermi level, and states are counted down to −12 eV, or −17 for Th 6d and Se 4p. A shell may have gaps between its marks, so its centre is a mean and needn't be a level. Weight in a distant band can pull a mark far out, and the centre too.", "Densities of states are of both spins, and are converged to about 5%, except beside narrow peaks and in dips. Those at the Fermi level are averaged over about 0.1 eV, so beside a steep edge they take in its tail.", "The rest of the states lies in shells that aren't named, such as most elements' outer s, or in no orbital, as between the atoms. Most metals' empty p shells aren't projected on, so their neighbours' counts and shares take in part of that weight.", "The d shell of Th is wide enough to take in part of the neighbours' states, so its weight in the filled states and at the Fermi level can be too high.", "The f shell of Th is empty in the free atom, so its count is mixed in from other states, and its weight in the filled states and at the Fermi level depends much on the projection.", "These states are calculated without spin–orbit coupling, which would split Se 4p, Th 5f and Th 6d."], "values": {"filled_shells": {"Th 6d": {"electrons_per_atom": 2.5, "centre_eV": -2.64, "lower_mark_eV": -5.5, "upper_mark_eV": -0.5}, "Th 5f": {"electrons_per_atom": 0.6, "centre_eV": -2.06, "lower_mark_eV": -3.6, "upper_mark_eV": -0.5}, "Ru 4d": {"electrons_per_atom": 7.4, "centre_eV": -2.37, "lower_mark_eV": -3.5, "upper_mark_eV": -1.8}, "Se 4p": {"electrons_per_atom": 4.5, "centre_eV": -4.11, "lower_mark_eV": -5.0, "upper_mark_eV": -2.1}}, "states_at_the_fermi_level_per_eV_per_atom": 0.27, "mean_states_per_eV_per_atom_in_ranges_from_the_fermi_level": {"−1.5 to 0 eV": 0.45, "−0.3 to 0 eV": 0.34, "0 to 0.3 eV": 0.4, "0 to 1.5 eV": 0.88}, "shares_at_the_fermi_level_percent": {"Th 6d": 61, "Th 5f": 15, "Ru 4d": 5, "Se 4p": 2, "the rest": 16}, "states_at_the_fermi_level_per_eV_per_atom_of_its_element": {"Th 6d": 0.33, "Th 5f": 0.084, "Ru 4d": 0.059, "Se 4p": 0.026}}, "structure": {"cell": {"a": 4.067, "c": 22.061}, "sites": [["Th", "6c", 0, 0, 0.2624], ["Ru", "3a", 0, 0, 0], ["Se", "3b", 0, 0, 0.5]], "relaxed_in": "r²SCAN+rVV10", "starting_structure": "a calculated one from the Alexandria database"}, "ground_state": {"method": "r²SCAN+rVV10", "program": "our DFT code", "energy_above_hull_meV_per_atom": 0, "magnetic_order": "none"}, "notes_on_the_results": {"notes": ["Within 1.5 eV of the Fermi level the density of states, per eV and atom and averaged over about 0.1 eV, is highest (1.59) at +1.15 eV. Within 1.5 eV of the Fermi level it is lowest (0.23) at −1.10 eV."]}, "run_times": {"this_property": ["Our DFT code, r²SCAN+rVV10 single point with density of states (4 atoms, 10×10×10 k-mesh, 19×19×19 k-mesh for the density of states): 21 s on 16 vCPUs (Intel Xeon)."]}}